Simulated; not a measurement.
{"formula": "ZrCoIn", "space_group": "P-62m", "property": "magnetic ground state among collinear orders", "method": {"name": "r²SCAN", "program": "dft", "known_error": "On metals of V to Ni other than oxides and halides in our tests, it told rightly whether a magnet has a net moment or is an antiferromagnet in 82 of 96, made strong magnets' net moments 14% too large on average, and gave moments to 13 of 22 that have no magnetic order. Its competing phases and elements may have used any of our builds. Put on one zero, their energies agreed within 0.13 meV per atom in nine of ten, but about one magnetic run in fifty ended in another state."}, "notes": ["The moments are spins alone, and a site's is that within a sphere whose radius is about 0.4 of its atom's shortest bond.", "A label such as Co1 counts that element's sites, in the structure's order.", "Moments that are too large can reverse the polarisation's sign, as they do in iron.", "r²SCAN puts the magnetic metals Cr, Fe and Co too low in energy beside many of their compounds, so one that has been made can seem unstable, most of all where that element is among its competing phases.", "In our tests r²SCAN made most magnetic metals' net moments too large, a few by over half. A weak moment can be several times too large, and even a large one may not be real."], "caution": "Some of these results are doubtful; see the notes after them.", "structure": {"cell": {"a": 7.387, "c": 3.376}, "sites": [["Zr", "3f", 0.3991, 0, 0], ["Co", "1a", 0, 0, 0], ["Co", "2d", "1/3", "2/3", 0.5], ["In", "3g", 0.7327, 0, 0.5]], "relaxed_in": "r²SCAN", "starting_structure": "a calculated one from the Alexandria database"}, "values": {"magnetic_order": "ferrimagnetic", "kind_of_order_is_decided_in_this_method": false, "net_moment_μB_per_formula_unit": 0.35, "magnetisation_T": 0.076, "site_moments_μB": {"Co1": 1.1, "Co2": [1.36, -1.36]}, "spin_polarisation_at_fermi_level_percent": -11, "list_of_orders": [{"order": "the ground state's order (spins opposed in none of the Co1–Co1 pairs at 3.39 Å, all of the Co2–Co2 pairs at 4.25 Å and half of the Co1–Co2 pairs at 4.57 Å)", "energy_meV_per_magnetic_atom": -58}, {"order": "spins opposed in none of the Co1–Co1 pairs at 3.39 Å, 2/3 of the Co2–Co2 pairs at 4.25 Å and 2/3 of the Co1–Co2 pairs at 4.57 Å", "energy_meV_per_magnetic_atom": -48}, {"order": "spins opposed in none of the Co1–Co1 pairs at 3.39 Å, 2/3 of the Co2–Co2 pairs at 4.25 Å and 1/3 of the Co1–Co2 pairs at 4.57 Å", "energy_meV_per_magnetic_atom": -34}, {"order": "parallel spins (0.9 μB on Co)", "energy_meV_per_magnetic_atom": 0}, {"order": "spins opposed in all of the Co1–Co1 pairs at 3.39 Å, 1/3 of the Co2–Co2 pairs at 4.25 Å and half of the Co1–Co2 pairs at 4.57 Å", "energy_meV_per_magnetic_atom": 43}]}, "ground_state": {"method": "r²SCAN", "program": "dft", "energy_above_hull_meV_per_atom": 60}, "notes_on_the_results": {"notes": ["By their coarse meshes of k-points, the list's energies can be several meV off.", "The polarisation is averaged over about 0.1 eV, and is negative since it favours the minority spin.", "Another structure of this formula, one from Alexandria in space group Pmma, lies 10 meV per atom below the crystal.", "The magnetic order is undecided, since most of the net moment is that of Co spins, alone or in chains or layers, on which the other spins' couplings largely cancel, and no order was obtained that differs only in that these alternate. The values are for the one that ends lowest. Spins are parallel out to 3.38 Å, and opposed in all of the Co2–Co2 pairs at 4.27 Å and in half of the Co1–Co2 pairs at 4.59 Å.", "This is the lowest state found from ten collinear starts. The list's distances and energies, per Co, are from rougher runs with fewer k-points, on the structure relaxed from parallel spins. With the two compared states relaxed and with the full k-points, this state lies 61 meV per Co below parallel spins. The list leaves out further states, from −18.7 up."]}}